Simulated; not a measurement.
{"formula": "Pd3AuB", "space_group": "C2/m", "property": "Bader charges", "method": {"name": "r²SCAN, with Bader's analysis of the density", "program": "our DFT code", "known_error": "In our tests on over 100 crystals, our DFT code's and VASP's mean charges of an element differed by 0.01 e in the median, and by about 0.3 e at most, in perchlorates, where our DFT code's match a calculation with all the electrons."}, "notes": ["A Bader charge is not an oxidation state: in a salt it's usually smaller, and in an alloy it also counts how the atoms share the space.", "Our own script averages the atoms' charges, and gives any maximum of the density on a bond between two like atoms of a non-metal or metalloid to those atoms.", "Electrons between the atoms, as in an electride, count as an atom's unless the density has a maximum there.", "The values leave out spin–orbit coupling."], "structure": {"cell": {"a": 9.714, "b": 5.654, "c": 5.466, "beta": 108.09}, "sites": [["Pd", "4i", 0.0478, 0, 0.2657], ["Pd", "8j", 0.2016, 0.2501, 0.7324], ["Au", "4i", 0.4495, 0, 0.7285], ["B", "4i", 0.168, 0, 0.9986]], "relaxed_in": "r²SCAN", "starting_structure": "a calculated one from the Open Quantum Materials Database"}, "values": {"mean_charges_e": {"Pd": -0.07, "Au": -0.12, "B": 0.33}, "mean_basin_volumes_Å3": {"Pd": 15.2, "Au": 18.8, "B": 6.8}}, "ground_state": {"method": "r²SCAN", "program": "our DFT code", "energy_above_hull_meV_per_atom": 32, "magnetic_order": "none"}, "run_times": {"this_property": ["Our DFT code, r²SCAN single point with Bader charges (10 atoms, 675 k-points): 18 s on 16 vCPUs (AMD EPYC)."]}}